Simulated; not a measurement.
{"formula": "SrGe3S4", "space_group": "Pm", "property": "Seebeck coefficient against doping and temperature", "of": {"carriers": "electrons"}, "method": {"name": "Boltzmann equation at a constant relaxation time, on r²SCAN's bands with spin–orbit coupling", "program": "The DFT code and BoltzTraP2 26.3.1", "known_error": "In our tests on 18 doped crystals with gaps under 1 eV in r²SCAN, it missed 76 measured coefficients by 24 μV/K in the median, and nine in ten by under 100. Our checks add no k-points between the lines that a note describes, so a value can occasionally be off by several times what they show, above all where many bands cross near an edge, as in a supercell."}, "notes": ["Each mass is that of one parabolic band with as many electrons and the same conductivity or Seebeck coefficient. Those are of the electrons alone, and count the undoped crystal's own among them.", "While one sign of carrier conducts, the coefficient depends on how the relaxation time changes with energy, and not on its length. The second set of values has scattering in proportion to the density of states, which in doped crystals missed measurements by more, nearly always falling short, and sometimes had the wrong sign.", "The highest power factor is sought among the dopings of 10¹⁷ to 10²¹ per cm³ that give the coefficient the carriers' own sign, and leave the Fermi level within 0.5 eV of the gap.", "Doping only moves the Fermi level in the static crystal's bands, which is crude at 10²¹ per cm³. Phonon drag and polarons are left out, and whether the crystal can be so doped or so heated isn't calculated."], "caution": "Some of these results are doubtful; see the notes after them.", "structure": {"cell": {"a": 4.3, "b": 3.817, "c": 10.921, "beta": 91.49}, "sites": [["Sr", "1a", 0, 0, 0], ["Ge", "1a", 0.1774, 0, 0.5161], ["Ge", "1b", 0.5338, 0.5, 0.7159], ["Ge", "1b", 0.7737, 0.5, 0.2359], ["S", "1a", 0.4273, 0, 0.2316], ["S", "1a", 0.9023, 0, 0.7154], ["S", "1b", 0.4946, 0.5, 0.9287], ["S", "1b", 0.8477, 0.5, 0.4481]], "relaxed_in": "r²SCAN", "starting_structure": "a calculated one from the Open Quantum Materials Database"}, "values": {"net_doping_per_cm3": [1e+18, 1e+19, 1e+20, 1e+21], "seebeck_coefficient_microvolt_per_K": {"300 K": [-421, -228, -60, null], "600 K": [-492, -295, -108, null], "900 K": [-486, -334, -144, null]}, "seebeck_coefficient_with_scattering_by_density_of_states_microvolt_per_K": {"300 K": [-378, -194, -51, null], "600 K": [-466, -271, -90, null], "900 K": [-490, -308, -117, null]}, "seebeck_coefficient_by_axis_microvolt_per_K": {"best conducting": {"300 K": [-426, -232, -64, null], "600 K": [-498, -300, -112, null], "900 K": [-496, -340, -149, null]}, "second": {"300 K": [-415, -223, -56, null], "600 K": [-486, -289, -101, null], "900 K": [-477, -326, -135, null]}, "third": {"300 K": [-400, -208, -52, null], "600 K": [-474, -278, -102, null], "900 K": [-387, -339, -174, null]}}, "conductivity_over_relaxation_time_1e18_per_ohm_m_s": {"300 K": [0.084, 0.84, 7.6, null], "600 K": [0.079, 0.78, 7.2, null], "900 K": [0.082, 0.73, 6.8, null]}, "conductivity_over_relaxation_time_by_axis_1e18_per_ohm_m_s": {"best conducting": {"300 K": [0.14, 1.4, 13, null], "600 K": [0.13, 1.3, 13, null], "900 K": [0.14, 1.3, 12, null]}, "second": {"300 K": [0.11, 1.1, 9.1, null], "600 K": [0.097, 0.95, 8.4, null], "900 K": [0.098, 0.86, 7.7, null]}, "third": {"300 K": [0.0068, 0.064, 0.45, null], "600 K": [0.0054, 0.052, 0.42, null], "900 K": [0.0058, 0.048, 0.42, null]}}, "undoped_seebeck_coefficient_microvolt_per_K": {"600 K": -410, "900 K": -260}, "undoped_seebeck_coefficient_with_scattering_by_density_of_states_microvolt_per_K": {"600 K": -743, "900 K": -510}, "undoped_seebeck_coefficient_by_axis_microvolt_per_K": {"best conducting": {"600 K": -463, "900 K": -299}, "second": {"600 K": -410, "900 K": -249}, "third": {"600 K": 250, "900 K": 173}}, "undoped_conductivity_over_relaxation_time_1e18_per_ohm_m_s": {"600 K": 0.00096, "900 K": 0.031}, "undoped_conductivity_over_relaxation_time_by_axis_1e18_per_ohm_m_s": {"best conducting": {"600 K": 0.0016, "900 K": 0.052}, "second": {"600 K": 0.0012, "900 K": 0.037}, "third": {"600 K": 0.00012, "900 K": 0.0036}}, "undoped_carriers_of_each_sign_per_cm3": {"600 K": 9100000000000000.0, "900 K": 3.1e+17}, "fermi_level_above_the_conduction_band_bottom_eV": {"300 K": [-0.06, 0.01, 0.14, null], "600 K": [-0.18, -0.05, 0.13, null], "900 K": [-0.3, -0.12, 0.1, null]}, "conductivity_mass_in_electron_masses": {"300 K": [0.33, 0.34, 0.37, null], "600 K": [0.36, 0.36, 0.39, null], "900 K": [0.38, 0.39, 0.41, null]}, "seebeck_mass_in_electron_masses": {"300 K": [0.57, 0.56, 0.44, null], "600 K": [0.5, 0.49, 0.42, null], "900 K": [0.45, 0.45, 0.41, null]}, "highest_power_factor_over_relaxation_time_1e10_W_per_m_K2_s": {"300 K": 5.0, "600 K": 9.8, "900 K": 14}, "doping_at_that_power_factor_per_cm3": {"300 K": 2e+19, "600 K": 5e+19, "900 K": 7e+19}, "seebeck_coefficient_at_that_power_factor_microvolt_per_K": {"300 K": -158, "600 K": -167, "900 K": -168}, "gap_of_these_bands_eV": 0.92}, "ground_state": {"method": "r²SCAN", "program": "dft", "energy_above_hull_meV_per_atom": 103, "magnetic_order": "none"}, "notes_on_the_results": {"notes": ["The undoped crystal's own electrons and holes change the coefficient by 10 μV/K or more up to 10¹⁸ per cm³ at 900 K, and the second set's often at heavier doping and lower temperature too. Those values hang on the gap, and on giving electrons and holes the same relaxation time. r²SCAN usually makes a gap too narrow. HSE06 gives these bands a gap of 1.19 eV.", "The bands have a gap of 0.92 eV, against a gap of 0.93 eV without spin–orbit coupling.", "Within 0.3 eV of their bottom, the conduction bands have minima at the zone-boundary point k = (0.5, 0, 0) (one valley). Here k is in the reciprocal axes of the conventional cell. Valleys with a barrier of under 15 meV between them count as one. Where two bands cross, the interpolation can make the crossing look like a valley.", "The sums count the calculated bands' states within 1.2 eV of the band edges, with BoltzTraP2's limit on the Fermi function's argument (fd._FD_XMAX) set to 60. For the second set, our script finds the mean squared velocity at each energy in bins of 0.005 meV, on up to eight randomly shifted k-meshes.", "BoltzTraP2 interpolated the bands from 1,225 k-points that symmetry leaves distinct, and misses further points near the edges by about 1 meV. The crystal's lattice planes lie up to 10.9 Å apart, so each k-point near a band edge was put on a line of 16 across the zone, at right angles to those planes. As a check, the sums were repeated with lines of half as many, and with a Fourier series that is smoother from one line to the next, each time with other random shifts. That changes the given tables of Seebeck coefficients and conductivities by 1% or less, with a coefficient's size taken as at least 86 μV/K and at most 500.", "The undoped values hang on the gap, and the coefficient above all on the assumption that electrons and holes have the same relaxation time. At 600 K they hold only for a perfect crystal, since a real one's defects can outnumber so few carriers. At 300 K so few carriers cross the gap that they aren't given.", "A null Seebeck coefficient at one doping is where the Fermi level would lie over 0.5 eV beyond the gap, which wasn't calculated.", "The values without an axis are for grains of all orientations side by side. In so low a symmetry the axes are the conductivity's principal ones, which are found anew at each doping and temperature. It can conduct under 5% as well along the third as it does at best, so the coefficient there is of little use, and a few carriers of the other sign can set it.", "The remaining notes are on the crystal's structure and ground state.", "At its size, the gap in r²SCAN is typically 20 to 40% too narrow, by our tests, and can be under half the real one."]}, "run_times": {"this_property": ["r²SCAN+SOC single point with band energies, 4 runs (8 atoms, 60 k-points): from 15 s (bands at 30 k-points) to 29 s (bands at 108 k-points) on 16 vCPUs (Intel Xeon), summing to 96 s.", "r²SCAN+SOC single point with band energies, 4 runs (8 atoms, 60 k-points): from 5.5 min (bands at 235 k-points) to 5.9 min (bands at 236 k-points) on 4 vCPUs (Intel Xeon), summing to 23 min.", "BoltzTraP2, band interpolation and Boltzmann transport, 3 runs (8 atoms, 12 bands): from 59 s to 1.7 min (both of those: 1,225 irreducible k-points) on 4 vCPUs (AMD EPYC), summing to 3.7 min.", "BoltzTraP2, band interpolation and search for valleys (8 atoms, 12 bands, 290 irreducible k-points): 20 s on 4 vCPUs (AMD EPYC).", "Together these used 2.2 vCPU-hours."]}}